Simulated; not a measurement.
{"material": "amorphous Ti₅₅La₂₇Nb₁₈", "nominal_atomic_percent": {"La": 27.0, "Nb": 18.0, "Ti": 55.0}, "how_its_cells_were_made": "The learned potential PET-MAD-S 1.6 cooled 6 melts of about 100 atoms (starting temperature 1400 to 1600 K) at 11 to 13 K/ps, with its pressure corrected to DFT's, to 45% of their starting temperature, and then to 300 K in a few ps. VASP, in r²SCAN at one k-point, without spin, then relaxed each glass's atoms and volume at 0 K. So fast a quench leaves more disorder than a real glass has, and the composition may really crystallise or unmix.", "caution": "Some of these results are doubtful; see the notes after them.", "cell": "Number 4 of 6. One cell's values scatter about the glass's.", "atoms_in_the_cell": {"La": 28, "Nb": 18, "Ti": 56}, "structure": {"method": "A learned potential's quench, relaxed in r²SCAN by VASP.", "cubic_cell_side_angstrom": 13.268, "positions_angstrom": {"La": [[1.66, 11.85, 5.5], [4.13, 3.9, 9.64], [1.0, 1.99, 4.69], [0.15, 2.3, 11.84], [10.19, 1.91, 9.5], [12.65, 9.54, 2.61], [0.62, 3.41, 8.5], [12.84, 12.56, 0.24], [2.64, 4.82, 13.21], [3.51, 10.15, 8.34], [2.48, 0.48, 8.17], [12.15, 4.87, 5.62], [1.1, 6.39, 2.93], [3.87, 7.41, 10.52], [12.11, 12.82, 3.62], [13.01, 8.71, 5.97], [5.05, 11.83, 0.83], [2.98, 8.14, 5.71], [11.86, 1.06, 6.88], [1.29, 8.45, 12.67], [2.36, 0.12, 2.0], [5.51, 10.11, 11.44], [2.91, 4.63, 5.88], [2.11, 11.88, 11.34], [4.43, 1.68, 12.82], [13.0, 3.33, 2.0], [3.23, 9.4, 2.11], [5.19, 0.16, 10.13]], "Nb": [[4.37, 10.8, 5.28], [6.58, 8.57, 1.2], [5.42, 1.73, 2.5], [7.21, 6.23, 2.9], [12.47, 10.67, 10.73], [4.08, 6.17, 2.94], [5.53, 4.39, 1.52], [4.98, 2.27, 6.98], [10.03, 1.26, 12.6], [0.83, 5.99, 10.33], [1.83, 6.34, 8.1], [8.88, 12.94, 6.64], [5.78, 6.51, 5.16], [11.66, 6.97, 1.18], [12.45, 0.03, 10.25], [12.87, 5.43, 12.67], [9.94, 10.15, 3.95], [6.03, 4.39, 12.03]], "Ti": [[11.04, 11.13, 6.23], [8.15, 10.46, 12.89], [5.73, 9.11, 3.79], [7.14, 8.6, 9.17], [8.92, 9.74, 7.3], [7.6, 1.9, 11.1], [8.7, 4.49, 11.27], [6.85, 1.27, 5.0], [8.8, 5.11, 5.04], [6.53, 4.31, 6.65], [7.76, 10.71, 2.46], [8.01, 12.32, 10.17], [9.19, 8.27, 1.67], [7.65, 13.16, 12.81], [5.56, 12.41, 3.7], [10.49, 3.86, 13.2], [8.15, 8.26, 4.52], [3.97, 1.21, 4.74], [9.91, 11.97, 1.25], [10.38, 11.9, 8.72], [5.36, 12.86, 6.56], [10.12, 7.36, 6.43], [9.23, 13.1, 4.01], [9.96, 4.96, 2.43], [7.21, 1.08, 8.16], [6.76, 6.16, 10.06], [7.91, 5.67, 0.5], [10.12, 1.64, 1.85], [10.15, 12.0, 11.66], [3.15, 3.34, 2.66], [5.18, 6.84, 0.16], [12.14, 6.58, 8.38], [13.13, 11.53, 8.21], [7.67, 0.41, 2.12], [8.7, 2.61, 6.52], [6.9, 11.25, 8.03], [11.34, 4.92, 10.48], [10.72, 9.43, 12.89], [10.33, 2.6, 4.3], [9.31, 9.73, 10.44], [7.68, 2.76, 0.38], [7.73, 7.84, 12.08], [7.95, 3.22, 3.08], [5.06, 6.52, 7.83], [5.44, 3.75, 4.26], [7.69, 6.59, 7.31], [10.12, 6.5, 12.41], [0.71, 8.69, 9.24], [7.44, 3.73, 9.05], [9.51, 6.99, 9.55], [7.47, 11.05, 5.18], [11.39, 9.33, 8.57], [9.79, 4.83, 7.79], [11.98, 7.75, 10.9], [10.59, 7.18, 3.79], [6.16, 8.99, 6.57]]}}, "density": {"method": "The volume that VASP's r²SCAN gave after the learned potential's quench.", "known_error": "Against 31 measured amorphous metals it was 3% high on average, and its root-mean-square error in a change was 9%.", "g_per_cm3": 5.86}, "resistivity": {"method": "Calculated by the Kubo–Greenwood formula, in r²SCAN without spin, by our plane-wave PAW DFT code, at 500 eV on a shifted 3×3×3 mesh. The formula's delta function is broadened to a half-width of 0.1 eV at 1/e of its height. The conductivity is averaged over the axes. The structure is VASP's relaxed one, with no thermal motion, so the temperature enters only by the Fermi function. Spin–orbit coupling, localisation beyond the cell, and a real sample's impurities, voids and surfaces are left out.", "known_error": "It narrowly missed our bar on 93 measured amorphous metals with under 40% of Mn, Fe and Co. It was about 10% low on average, and the root-mean-square error of the logarithm was 26% (32% among films), against 53% for one constant. By a split made afterwards, the 71 that are based on transition metals give 21% against 28%, with 83% of clearly different pairs in the right order, where our bar is 85%. All ten that measure over 300 µΩ cm came out at 0.4 to 0.7 of that. Only one of the 93 held nitrogen, and none was a boride or phosphide of an early transition metal.", "at_300_k_microohm_cm": 151.0, "at_other_broadenings_microohm_cm": {"0.05 eV": 150.0, "0.2 eV": 146.0, "0.4 eV": 139.0}, "notes_on_the_results": {"cautions": ["Among the checked alloys that were calculated at 100 to 200 µΩ cm, one constant did as well as this method (22%), so a small difference from another such alloy may not be real."]}}, "density_of_states": {"method": "Our sums over the same levels, in r²SCAN without spin, by our plane-wave PAW DFT code, each broadened by exp(−x²/s²) with s = 0.15 eV, and counting both spins.", "known_error": "It wasn't checked against measurements. A measured Sommerfeld coefficient is larger than the bare one, by the electrons' coupling to vibrations and spins.", "at_the_fermi_level_per_ev_and_atom": 1.3}, "notes_on_the_results": {"caution": ["Some or all of this alloy's cells have partly unmixed, into domains about as wide as a cell. So the values can depend on the cell's size, and needn't be a uniform glass's."]}, "run_times": ["r²SCAN ground state and Kubo–Greenwood sums in our DFT code (102 atoms): 610 s on 16 vCPUs (AMD EPYC)."]}